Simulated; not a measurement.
{"formula": "KCuPO4", "space_group": "Cmce", "property": "effective masses", "method": {"name": "r²SCAN without spin–orbit coupling or phonons, as the bare bands' conductivity masses, averaged over each edge's carriers at 300 K", "program": "The DFT code and BoltzTraP2 26.3.1", "known_error": "We have no test on magnets or on bands as narrow as its electrons' and holes', whose masses depend strongly on the functional, and whose real carriers often hop as small polarons."}, "notes": ["A carrier's mass is the harmonic mean over directions.", "The distance to the next band is the least at one k-point, among the states within 0.1 eV of the edge.", "The moments are held in their order, which a real crystal may have lost at 300 K. Another order, even of nearly the same energy, can halve or double a heavy mass.", "Values are capped at 50 mₑ. A heavier mass is only rough, and the interpolation's noise can make it far too light.", "Coordinates of k are in the reciprocal axes of the conventional cell.", "The remaining notes are on the crystal's structure and ground state.", "r²SCAN can choose the wrong magnetic order, or give one to a crystal that really has none."], "caution": "Some of these results are doubtful; see the notes after them.", "values": {"electron_mass_mₑ": 12, "electron_masses_by_direction_mₑ": {"along a": 4.4, "along b": "over 50", "along c": "over 50"}, "electron_density_of_states_mass_mₑ": 17, "effective_density_of_conduction_states_at_300_K_per_cm3": 1.7e+21, "conduction_bottom_at": "near k = (0.5, 0.19, 0.08)", "distance_to_the_next_conduction_band_of_its_spin_eV": 0.0, "hole_mass_mₑ": 6.5, "hole_masses_by_direction_mₑ": {"along a": 3.0, "along b": 7.8, "along c": "over 50"}, "hole_density_of_states_mass_mₑ": 7.7, "effective_density_of_valence_states_at_300_K_per_cm3": 5.3e+20, "valence_top_at": "zone-boundary point k = (0.5, 0.5, 0)", "distance_to_the_next_valence_band_of_its_spin_eV": 0.0}, "structure": {"cell": {"a": 7.022, "b": 6.51, "c": 17.834}, "sites": [["K", "8f", 0, 0.0137, 0.1715], ["Cu", "8c", 0.25, 0.25, 0], ["P", "8f", 0, 0.015, 0.3941], ["O", "8f", 0, 0.0969, 0.3156], ["O", "8f", 0, 0.1952, 0.4547], ["O", "16g", 0.1817, 0.1137, 0.5908]], "relaxed_in": "r²SCAN", "starting_structure": "a calculated one from the Materials Cloud three-dimensional crystals database, as copied in the data set Massive Atomic Diversity"}, "ground_state": {"method": "r²SCAN", "program": "dft", "energy_above_hull_meV_per_atom": 0, "magnetic_order": "antiferromagnetic"}, "notes_on_the_results": {"notes": ["Electrons, whose edge lies at a point near k = (0.5, 0.19, 0.08): 4.42 mₑ along a, 51 along b and 1300 along c, with a harmonic mean of 12.2. Their density-of-states mass, with all bands and valleys, is 16.8 mₑ. Two bands of one spin meet at the edge.", "Holes, whose edge lies at the zone-boundary point k = (0.5, 0.5, 0): 3.02 mₑ along a, 7.81 along b and 530 along c, with a harmonic mean of 6.51. Their density-of-states mass, with all bands and valleys, is 7.67 mₑ. Two bands of one spin meet at the edge.", "HSE06 puts a band edge in another valley, so the masses may differ from these.", "The gap of these bands, 1.74 eV, is well under HSE06's, 3.97, but HSE06 can overstate the gaps of such compounds, so either may be the nearer.", "The remaining notes are on the crystal's structure and ground state.", "Without a U, the gap in r²SCAN of a compound with moments on an open d shell can be several times too narrow."]}, "run_times": {"this_property": ["r²SCAN single point with band energies, 5 runs (28 atoms, 120 k-points, spin-polarised): from 33 s (bands at 2 k-points) to 2.1 min (bands at 320 k-points) on 16 vCPUs (AMD EPYC), summing to 6.5 min.", "BoltzTraP2, band interpolation and Boltzmann transport (28 atoms, 8 bands, 212 irreducible k-points): 5 s on 4 vCPUs (AMD EPYC).", "Together these used 1.7 vCPU-hours."]}}